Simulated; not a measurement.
{"formula": "HgSO4", "space_group": "Pmn2_1", "property": "Seebeck coefficient against doping and temperature", "of": {"carriers": "holes"}, "method": {"name": "Boltzmann equation at a constant relaxation time, on r²SCAN's bands with spin–orbit coupling", "program": "The DFT code and BoltzTraP2 26.3.1", "known_error": "In our only tests with gaps over 1 eV in r²SCAN, on three oxides and TiCoSb, whose gaps reach 2.2 eV, it fell short of all 14 measured coefficients, typically by a third."}, "notes": ["BoltzTraP2 interpolated the bands from 410 k-points that symmetry leaves distinct, and misses further points near the edges by about 2 meV.", "Each mass is that of one parabolic band with as many holes and the same conductivity or Seebeck coefficient.", "The values without an axis are for grains of all orientations side by side.", "While one sign of carrier conducts, the coefficient depends on how the relaxation time changes with energy, and not on its length. The second set of values has scattering in proportion to the density of states, which in doped crystals missed measurements by more, nearly always falling short, and sometimes had the wrong sign.", "Doping only moves the Fermi level in the static crystal's bands, which is crude at 10²¹ per cm³. Phonon drag and polarons are left out, and whether the crystal can be so doped or so heated isn't calculated.", "The remaining notes are on the crystal's structure and ground state.", "The gap in r²SCAN is typically 20 to 30% too narrow, by our tests."], "caution": "Some of these results are doubtful; see the notes after them.", "structure": {"cell": {"a": 6.627, "b": 4.797, "c": 4.849}, "sites": [["Hg", "2a", 0, 0.1758, 0], ["S", "2a", 0, 0.6768, 0.4889], ["O", "2a", 0, 0.3734, 0.4345], ["O", "2a", 0, 0.7145, 0.7909], ["O", "4b", 0.1775, 0.8139, 0.3566]], "relaxed_in": "r²SCAN", "starting_structure": "a measured one from the Crystallography Open Database"}, "values": {"net_doping_per_cm3": [1e+18, 1e+19, 1e+20, 1e+21], "seebeck_coefficient_microvolt_per_K": {"300 K": [702, 504, 308, 127], "600 K": [776, 578, 380, 185], "900 K": [810, 612, 413, 215]}, "seebeck_coefficient_with_scattering_by_density_of_states_microvolt_per_K": {"300 K": [651, 453, 262, 110], "600 K": [749, 550, 354, 167], "900 K": [786, 588, 390, 194]}, "seebeck_coefficient_by_axis_microvolt_per_K": {"a": {"300 K": [708, 510, 314, 130], "600 K": [778, 580, 381, 185], "900 K": [808, 609, 411, 212]}, "b": {"300 K": [703, 505, 310, 129], "600 K": [779, 580, 382, 188], "900 K": [816, 617, 419, 222]}, "c": {"300 K": [695, 497, 302, 123], "600 K": [771, 573, 375, 181], "900 K": [808, 610, 411, 214]}}, "conductivity_over_relaxation_time_1e18_per_ohm_m_s": {"300 K": [0.019, 0.19, 1.9, 18], "600 K": [0.018, 0.18, 1.8, 17], "900 K": [0.016, 0.16, 1.6, 16]}, "conductivity_over_relaxation_time_by_axis_1e18_per_ohm_m_s": {"a": {"300 K": [0.022, 0.22, 2.2, 22], "600 K": [0.022, 0.22, 2.2, 21], "900 K": [0.02, 0.2, 2.0, 19]}, "b": {"300 K": [0.015, 0.15, 1.5, 14], "600 K": [0.014, 0.14, 1.4, 14], "900 K": [0.013, 0.13, 1.3, 13]}, "c": {"300 K": [0.02, 0.19, 1.9, 18], "600 K": [0.018, 0.18, 1.7, 17], "900 K": [0.016, 0.16, 1.6, 15]}}, "fermi_level_below_the_valence_band_top_eV": {"300 K": [-0.15, -0.09, -0.02, 0.06], "600 K": [-0.35, -0.23, -0.1, 0.04], "900 K": [-0.56, -0.38, -0.2, -0.01]}, "conductivity_mass_in_electron_masses": {"300 K": [1.5, 1.5, 1.5, 1.6], "600 K": [1.6, 1.6, 1.6, 1.6], "900 K": [1.7, 1.7, 1.7, 1.8]}, "seebeck_mass_in_electron_masses": {"300 K": [5.0, 5.0, 5.1, 4.9], "600 K": [4.5, 4.5, 4.4, 4.2], "900 K": [3.9, 3.9, 3.8, 3.6]}, "highest_power_factor_over_relaxation_time_1e10_W_per_m_K2_s": {"300 K": 30, "600 K": 59, "900 K": 74}, "doping_at_that_power_factor_per_cm3": {"300 K": 7e+20, "600 K": 1e+21, "900 K": 1e+21}, "seebeck_coefficient_at_that_power_factor_microvolt_per_K": {"300 K": 153, "600 K": 185, "900 K": 215}, "gap_of_these_bands_eV": 1.93}, "ground_state": {"method": "r²SCAN", "program": "dft", "energy_above_hull_meV_per_atom": 0, "magnetic_order": "none"}, "notes_on_the_results": {"notes": ["The bands have a gap of 1.93 eV, against a gap of 1.99 eV without spin–orbit coupling.", "Within 0.3 eV of their top, the valence bands have maxima at a point near k = (0.5, 0.23, 0.35) (4 valleys, in one spin–orbit branch), at the zone-boundary point k = (0.5, 0, 0.5) (one valley, shared by 3 bands of one spin, 0.02 eV lower) and at the zone-boundary point k = (0.5, 0.5, 0) (one valley, 0.05 eV lower). Here k is in the reciprocal axes of the conventional cell. Valleys with a barrier of under 15 meV between them count as one. Where the coupling parts the spins, a valley that is named for a point may lie beside it.", "The highest power factor is sought among the dopings of 10¹⁷ to 10²¹ per cm³ that give the coefficient the carriers' own sign, and leave the Fermi level within 0.5 eV of the gap. At 600 and 900 K it is still rising at one of those limits."]}, "run_times": {"this_property": ["r²SCAN+SOC single point with band energies, 3 runs (12 atoms, 72 k-points): from 15 s (bands at 60 k-points) to 59 s (bands at 182 k-points) on 16 vCPUs (Intel Xeon), summing to 2.0 min.", "BoltzTraP2, band interpolation and Boltzmann transport (12 atoms, 16 bands, 410 irreducible k-points): 7 s on 4 vCPUs (AMD EPYC).", "BoltzTraP2, band interpolation and search for valleys (12 atoms, 16 bands, 410 irreducible k-points): 4 s on 4 vCPUs (AMD EPYC).", "Together these used 33 vCPU-minutes."]}}